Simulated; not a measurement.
{"formula": "Ta6Ru5Rh", "space_group": "C2/m", "property": "orbital make-up of the electronic states", "method": {"name": "r²SCAN, with Löwdin's projections of the states", "program": "our DFT code", "known_error": "In our tests on 61 crystals, our DFT code and VASP agreed within 0.05 eV on a centre and 1 point on a share nine times in ten, but another choice of orbitals often changes a share by 10 to 60% of itself, and typically moves a centre by 0.1 eV, or by 0.3 for an early metal's d and 0.7 for a metal's p."}, "notes": ["Our DFT code projects the states on free atoms' orbitals, made orthogonal by Löwdin's method, and our own script averages over energy, so counts and shares are approximate.", "A shell's centre is the mean energy of the middle 80% of its filled states, over all its element's atoms, and its marks are the means around their 10% and 90% points. Its count includes its share of the bonds, so a formally empty shell has one too.", "Energies are from the Fermi level, and states are counted down to −12 eV, or −17 for Ta 5d. A shell may have gaps between its marks, so its centre is a mean and needn't be a level. Weight in a distant band can pull a mark far out, and the centre too.", "Densities of states are of both spins, and are converged to about 5%, except beside narrow peaks and in dips. Those at the Fermi level are averaged over about 0.1 eV, so beside a steep edge they take in its tail.", "The rest of the states lies in shells that aren't named, such as most elements' outer s, or in no orbital, as between the atoms. Most metals' empty p shells aren't projected on, so their neighbours' counts and shares take in part of that weight.", "These states are calculated without spin–orbit coupling, which would split Ta 5d."], "structure": {"cell": {"a": 14.348, "b": 4.31, "c": 6.999, "beta": 119.21}, "sites": [["Ta", "4i", 0.159, 0, 0.912], ["Ta", "4i", 0.1805, 0, 0.4307], ["Ta", "4i", 0.4758, 0, 0.7314], ["Ru", "2a", 0, 0, 0], ["Ru", "4i", 0.3328, 0, 0.8647], ["Ru", "4i", 0.3367, 0, 0.3038], ["Rh", "2c", 0, 0, 0.5]], "relaxed_in": "r²SCAN", "starting_structure": "a calculated one from the Alexandria database"}, "values": {"filled_shells": {"Ta 5d": {"electrons_per_atom": 3.8, "centre_eV": -2.94, "lower_mark_eV": -5.1, "upper_mark_eV": -0.5}, "Ru 4d": {"electrons_per_atom": 7.3, "centre_eV": -2.96, "lower_mark_eV": -4.9, "upper_mark_eV": -1.1}, "Rh 4d": {"electrons_per_atom": 8.2, "centre_eV": -3.34, "lower_mark_eV": -5.0, "upper_mark_eV": -1.3}}, "states_at_the_fermi_level_per_eV_per_atom": 0.49, "mean_states_per_eV_per_atom_in_ranges_from_the_fermi_level": {"−1.5 to 0 eV": 0.79, "−0.3 to 0 eV": 0.69, "0 to 0.3 eV": 0.49, "0 to 1.5 eV": 0.66}, "shares_at_the_fermi_level_percent": {"Ta 5d": 48, "Ru 4d": 29, "Rh 4d": 7, "the rest": 16}, "states_at_the_fermi_level_per_eV_per_atom_of_its_element": {"Ta 5d": 0.47, "Ru 4d": 0.34, "Rh 4d": 0.4}}, "ground_state": {"method": "r²SCAN", "program": "our DFT code", "energy_above_hull_meV_per_atom": 16, "magnetic_order": "none"}, "notes_on_the_results": {"notes": ["Within 1.5 eV of the Fermi level the density of states, per eV and atom and averaged over about 0.1 eV, is highest (1.38) at the upper end of that range. Within 1.5 eV of the Fermi level it is lowest (0.38) at +0.45 eV."]}, "run_times": {"this_property": ["Our DFT code, r²SCAN single point with density of states (12 atoms, 486 k-points, 2,816-point k-mesh for the density of states): 76 s on 16 vCPUs (AMD EPYC)."]}}